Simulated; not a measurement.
{"formula": "KZnVCl6", "space_group": "C2/c", "property": "relaxed structure and formation energy", "method": {"name": "r²SCAN+U+rVV10 (U = 1 eV on V)", "program": "dft", "known_error": "On oxides and halides with a U in our tests, it missed measured formation enthalpies by 0.03 eV per atom and volumes by 2% on average. Its competing phases and elements may have used any of our builds. Put on one zero, their energies agreed within 0.13 meV per atom in nine of ten, but about one magnetic run in fifty ended in another state."}, "notes": ["A learned potential took the relaxation's first steps, and DFT finished it. No distortion of lower symmetry was looked for, except any that an order of spins or orbitals brings, so the crystal may be unstable against one.", "The hull is built from a list of measured and predicted phases of these elements, in the same method. Most of those were relaxed by a learned potential and then loosely by DFT, which in a few left the potential's cell as it was.", "The energies of the metals with a U, and of O₂, F₂ and Cl₂, each have a shift that is fitted to measured formation enthalpies.", "A label such as Cl1 counts that element's sites, in the structure's order.", "The formation energy is relative to bcc K, hcp Zn, V's fitted energy and Cl₂'s fitted energy.", "Our list of phases has no other structure of this formula, so none was compared.", "Its gap is called direct or indirect in the zone of the magnetic cell, which is twice as large as the crystal's primitive cell and folds its bands.", "In our tests on five chlorides and bromides, the gap in r²SCAN with a U was up to 1.5 eV too narrow.", "r²SCAN+U+rVV10 can choose the wrong magnetic order, or give one to a crystal that really has none.", "With a U, an order of the d orbitals can distort a crystal far more than it really does."], "caution": "Some of these results are doubtful; see the notes after them.", "structure": {"cell": {"a": 6.306, "b": 10.852, "c": 13.528, "beta": 90.72}, "sites": [["K", "4a", 0, 0, 0], ["Zn", "4e", 0, 0.3319, 0.25], ["V", "4e", 0, 0.6678, 0.25], ["Cl", "8f", 0.1239, 0.4977, 0.8534], ["Cl", "8f", 0.1801, 0.1886, 0.8527], ["Cl", "8f", 0.1898, 0.1818, 0.3512]], "relaxed_in": "r²SCAN+U+rVV10 (U = 1 eV on V)", "before_relaxation": {"source": "a calculated one from the Alexandria database", "space_group": "P-31c", "cell": {"a": 6.384, "c": 13.978}, "sites": [["K", "2b", 0, 0, 0], ["Zn", "2c", "1/3", "2/3", 0.25], ["V", "2d", "2/3", "1/3", 0.25], ["Cl", "12i", 0.011, 0.3786, 0.6512]]}}, "values": {"formation_energy_eV_per_atom": -1.614, "energy_above_hull_meV_per_atom": 17, "band_gap_eV": 1.59, "gap_is_direct": true, "least_direct_gap_eV": 1.59, "density_g_per_cm3": 2.64, "volume_Å3_per_atom": 25.71, "magnetic_order": "antiferromagnetic", "kind_of_order_is_decided_in_this_method": true, "net_moment_μB_per_formula_unit": 0.0, "dimensions_of_bonding": 3, "is_polar": false, "nearest_neighbours_Å": {"V–Cl": 2.37, "Zn–Cl": 2.43, "K–Cl": 3.07}, "neighbours": {"K": "6 Cl (4 at 3.07 and 2 at 3.08 Å) [KCl₆ octahedron, angles 82 to 98°]", "Zn": "6 Cl (2 at 2.43, 2 at 2.44 and 2 at 2.47 Å) [ZnCl₆ octahedron, angles 82 to 98°]", "V": "6 Cl (2 at 2.37, 2 at 2.40 and 2 at 2.41 Å) [VCl₆ octahedron, angles 83 to 98°]", "Cl1": "1 V at 2.40 Å, 1 Zn at 2.44 Å (V–Cl–Zn 98°) and 1 K at 3.07 Å", "Cl2": "1 V at 2.37 Å, 1 Zn at 2.47 Å (V–Cl–Zn 97°) and 1 K at 3.08 Å", "Cl3": "1 V at 2.41 Å, 1 Zn at 2.43 Å (V–Cl–Zn 97°) and 1 K at 3.07 Å"}, "shortest_distances_of_other_pairs_Å": {"Zn–V": 3.62}, "lowest_mixture_of_other_formulas": [{"formula": "K3VCl6", "space_group": "P2_1/c", "share_of_atoms": 0.37, "formation_energy_eV_per_atom": -1.991, "structure_is_by_analogy": true}, {"formula": "ZnCl2", "space_group": "P4_2/nmc", "share_of_atoms": 0.333, "formation_energy_eV_per_atom": -1.349, "structure_is_from": "the Materials Project"}, {"formula": "VCl3", "space_group": "P-1", "share_of_atoms": 0.296, "formation_energy_eV_per_atom": -1.498, "structure_is_from": "the Materials Project"}], "energy_above_that_mixture_meV_per_atom": 17}, "notes_on_the_results": {"notes": ["The lowest orders that were compared lie within 1 meV per magnetic atom of each other, so in this method the crystal would order only below about 10 K, if at all, unless other pairs of spins couple more strongly.", "The crystal's relaxation began in space group P-31c with 18 atoms in the primitive cell, and didn't keep that symmetry.", "Through its 6 Cl, Zn shares edges with 3 V. Through its 6 Cl, V shares edges with 3 Zn. That count leaves out K.", "Occupations of the d shells' natural orbitals, out of 1 for each spin, with U = 1 eV on V: V, majority 0.99 × 2, 0.30, 0.27, 0.14 and minority 0.23 × 2, 0.09, 0.07, 0.06.", "The electrons with a U may settle in several states, and this is the lowest that a search found in this cell. The orbitals with a U have less symmetry than the starting structure, and the atoms were free to follow."]}, "run_times": {"relaxation_and_ground_state": ["The learned potential PET-OMat, first guess at the structure, which DFT may not use (18 atoms): 8 s on 4 vCPUs (AMD EPYC).", "r²SCAN+U+rVV10 single point (18 atoms, 32 k-points, spin-polarised): 2.0 min on 4 vCPUs (Intel Xeon).", "r²SCAN+U+rVV10 search for the lowest filling of the orbitals, 2 runs (18 atoms, spin-polarised, light settings): 12 min (9 k-points) and 13 min (12 k-points) on 4 vCPUs (Intel Xeon).", "r²SCAN+U+rVV10 search for the lowest filling of the orbitals (36 atoms, 4 k-points, spin-polarised, light settings): 27 s on 16 vCPUs (Intel Xeon).", "r²SCAN+U+rVV10 single point, 8 runs (18 atoms): from 18 s (16 k-points, light settings) to 85 s (32 k-points, spin-polarised) on 4 vCPUs (Intel Xeon), summing to 6.8 min.", "r²SCAN+U+rVV10 single point, 14 runs (spin-polarised): from 10 s (18 atoms, 24 k-points) to 50 s (36 atoms, 54 k-points) on 16 vCPUs, summing to 4.6 min.", "r²SCAN+U+rVV10 relaxation, 5 runs (18 atoms, spin-polarised): from 32 s (108 k-points, 2 steps) to 87 s (24 k-points, 8 steps) on 16 vCPUs (Intel Xeon), summing to 4.2 min.", "r²SCAN+U+rVV10 single point with band energies, 2 runs (36 atoms, 54 k-points, spin-polarised): 2.0 min (bands at 24 k-points) and 2.4 min (bands at 87 k-points) on 16 vCPUs (Intel Xeon).", "Together these used 5.9 vCPU-hours."]}}